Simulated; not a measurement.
{"formula": "SrAl7", "space_group": "Fm-3m", "property": "optical response and colour of a metal", "method": {"name": "r²SCAN", "program": "dft", "known_error": "In our tests on 21 metals, its reflectance near 633 nm missed the measured one by 4 percentage points in the median, but by 19 to 28 in copper, TiN and AuAl₂, and in an earlier test by 38 in VN."}, "notes": ["The spectrum is that of independent particles, without local fields or spin–orbit coupling. The free electrons' damping isn't calculated, but taken as 0.1 eV. The transitions between bands are smeared by 0.1 eV, and their lifetimes, which would smooth peaks and dips, are left out.", "A reflectance is a flat surface's at normal incidence, and the colour is that of its mirror reflection in daylight. They and ε are means over polarisations. The film is free-standing and has that mean ε, and the sunlight is AM1.5G. The sphere is far smaller than the wavelength, and a value for a range is a mean over photon energy.", "The lowest plasmon is taken as the first energy at which ε₁ rises through zero with an ε₂ under 2, or under 5 if that zero is sharp. The strongest peak of energy loss can lie far higher. Over 8 eV ε₁ often grazes zero, so the plasmon can be many eV wide, and another zero could have counted. Its energy hasn't been tested against measurement."], "values": {"unscreened_plasma_energy_of_free_electrons_eV": 7.14, "lowest_plasmon_eV": 14.24, "interband_onset_eV": null, "reflectance_percent": {"450 nm": 83, "550 nm": 82, "633 nm": 81, "650 nm": 81}, "permittivity_at_633_nm": {"ε1": -35, "ε2": 34}, "interband_ε2": {"0.5 eV": 153, "0.75 eV": 57, "1 eV": 39, "1.25 eV": 60, "1.5 eV": 56, "2 eV": 32, "3 eV": 9.9, "5 eV": 2.8}, "plasmonic_quality_−ε1/ε2_at_633_nm": 1.0, "colour_CIELAB": {"L*": 92, "a*": 0, "b*": -1, "C*": 1}, "sunlight_absorbed_by_an_opaque_piece_percent": 19, "daylight_through_a_10_nm_film_percent": 10, "absorption_of_a_small_sphere_in_water_um2_per_um3": {"400 to 700 nm": 5.5, "700 to 1350 nm": 2.1}, "mean_interband_ε2_from_800_to_2500_nm": 62}, "structure": {"cell": {"a": 8.481}, "sites": [["Sr", "4a", 0, 0, 0], ["Al", "4b", 0.5, 0.5, 0.5], ["Al", "24d", 0, 0.25, 0.25]], "relaxed_in": "r²SCAN", "starting_structure": "a guess, made by putting other elements into a known structure and scaling its cell"}, "ground_state": {"method": "r²SCAN", "program": "dft", "energy_above_hull_meV_per_atom": 321, "magnetic_order": "none"}, "notes_on_the_results": {"notes": ["With the transitions between bands, the lowest plasmon lies at 14.24 eV, where the mean ε₁ rises through zero and ε₂, with the free electrons' part, is 0.11.", "Up to 8 eV, the mean ε₂ of the transitions between bands has a local peak of 63 at 1.4 eV. It is already over 1 at 0.3 eV, the lowest energy that is looked at, so no onset is given. A clear window, in which it stays under 1 just above the plasmon, is looked for only where the plasmon lies under 5 eV.", "The absorption of a small sphere of it in water has no strong, clear peak between 0.5 and 5 eV, but rises to 65 μm² per μm³ by 5 eV. The sphere's plasmon needs ε₁ near −3.5 and a small ε₂."]}, "run_times": {"this_property": ["r²SCAN single point with independent-particle optics (8 atoms, 432 k-points, 68 bands, k·p interpolation between the k-points): 31 s on 4 vCPUs (AMD EPYC)."]}}